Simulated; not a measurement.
{"material": "Fm-3m Co₂MnSi(110) on Fm-3m Rh(110)", "family": "joints between two conductors", "design": {"substrate": "Rh", "film": "Co2MnSi", "fit": 1}, "method": "One abrupt interface between two stoichiometric slabs in vacuum, at 0 K, with the film strained to the substrate. Indices are on the axes of each space group's standard setting. Each crystal was relaxed beforehand in r²SCAN+rVV10 in VASP. The learned potential PET-MAD ranked its faces and endings, and with D3 chose the arrangement, and but for magnetic metals and some other magnets set the film's thinning and inner displacements and each slab's far face, which DFT holds as they are. r²SCAN+rVV10 in our DFT code (PAW, 480 eV, dipole correction) relaxed up to 6 Å on each side of the interface, and the same atoms of each slab alone, for up to three pairs of endings. The values are those of the pair with the highest work of separation less the cost of its two cuts, which is the potential's less what the bare slabs gain in DFT.", "check_against_measurements": {"summary": "The works were compared with published values for 30 pairs. The 6 pairs of solid elements, whose values rest on estimated surface energies, were 0.27 J/m² off (root mean square), but the 24 of a metal on a carbide, nitride or boride, mostly measured as liquid drops and then raised by 28% (the median by which the solid metals' calculated surface energies exceed their liquids' measured surface tensions), were 1.3 J/m² too high on average, and their differences hardly beat predicting none (1.15 against 1.26 J/m²). The work functions of 41 faces, nearly all of elements, were 0.31 eV off, and 0.11 eV too low on average. Works between other compounds, and the distance, are unchecked. About a fifth of the library was added after this comparison: most of its magnets, ordered alloys and semimetals, every crystal of over 24 atoms, and those with Pr, Nd or a noble gas.", "properties": {"work of separation": {"bar": "missed, with an error in a change of 1.18 J/m², against a bar of 0.45 and 1.44 for predicting no change", "least_change_taken_as_resolved": "1.45 J/m²"}, "contact potential": {"bar": "missed, with an error in a change of 0.41 eV, against a bar of 0.30 and 0.82 for predicting no change", "least_change_taken_as_resolved": "0.45 eV"}}}, "warnings": ["Nothing tests how far the two crystals would react in time, or whether this interface could be grown. Other faces, endings or oxygen contents can give very different values."], "substrate": {"formula": "Rh", "space_group": "Fm-3m", "lattice_lengths_A": [3.795, 3.795, 3.795], "face": "(110)", "cells_in_the_ending": 1, "outer_planes_before_relaxing": "Rh, Rh at 1.3 Å, Rh at 2.7 Å", "bare_work_function_eV": 4.55}, "film": {"formula": "Co2MnSi", "space_group": "Fm-3m", "lattice_lengths_A": [5.573, 5.573, 5.573], "face": "(110)", "cells_in_the_ending": 1, "outer_planes_before_relaxing": "Co₂MnSi, Co₂MnSi at 2.0 Å", "on_the_relaxed_bare_face": "each element's outermost atom lies at a depth of 0.0 Å for Mn, 0.2 Å for Co and 0.2 Å for Si", "note": "The lattice lengths are the unstrained crystal's, and the bare levels the strained film's.", "bare_work_function_eV": 4.76}, "fit": "1 cell of Co₂MnSi(110) on 2 of Rh(110), with [1-10] along [001], in 20.4 Å² and 42 atoms; the film is strained by −3.7% and −3.7% in the plane and +4.1% along its normal", "values": {"work_of_separation_J_per_m2": 4.66, "shortest_distance_across_A": 2.43, "contact_potential_eV": 0.21}, "standard_errors": {}, "definitions": {"work_of_separation_J_per_m2": "The energy to part the interface into two relaxed slabs, with the film still strained.", "shortest_distance_across_A": "The shortest distance between an atom of the substrate and one of the film.", "contact_potential_eV": "The film's work function less the substrate's, on the bare faces that join."}, "search": ["the learned potential PET-MAD, with D3's dispersion, relaxed 32 placings, and has a work of separation of 4.72 J/m² for this one", "Co₂MnSi ends, before relaxing and in one cell of its face, in Co₂MnSi, Co₂MnSi at 2.0 Å", "the potential has no spin, and was given Ni in place of Co", "in the search, ferromagnetic Co₂MnSi kept its bulk's structure throughout"], "other_endings": [], "bonding": "shortest distance across 2.43 Å (Si–Rh, the film's atom first); contacts within 1.17 times their covalent radii and 0.7 Å of both atoms' shortest: Si–Rh 9.8 per nm² at 2.43 Å, Mn–Rh 9.8 per nm² at 2.43–2.44 Å, Co–Rh 19.6 per nm² at 2.72 Å", "structure": {"cell_A": [[0.0, 3.794, 0.0], [-5.366, 0.0, 0.0], [0.0, 0.0, 35.84]], "symbols": "Rh Rh Rh Rh Rh Rh Rh Rh Rh Rh Rh Rh Rh Rh Rh Rh Rh Rh Co Co Mn Si Co Co Mn Si Co Co Mn Si Co Co Mn Si Co Co Mn Si Co Co Mn Si", "substrate_atoms": 18, "positions_from_the_learned_potential_A": [[-2.68, 3.79, 6.54], [-1.34, 1.9, 7.74], [-5.36, 0.0, 9.1], [-1.34, 1.9, 10.47], [-2.68, 0.0, 11.76], [-1.34, 1.9, 13.1], [-2.68, 0.0, 14.46], [-1.34, 1.9, 15.79], [-2.68, 0.0, 17.11], [-5.36, 3.79, 6.54], [-4.02, 1.9, 7.74], [-2.68, 0.0, 9.1], [-4.02, 1.9, 10.47], [0.0, 0.0, 11.76], [-4.02, 1.9, 13.11], [-0.0, 0.0, 14.46], [-4.02, 1.9, 15.79], [-0.0, 0.0, 17.11], [-2.69, 0.0, 29.3], [-0.0, 0.0, 29.3], [-4.03, 1.9, 29.3], [-1.35, 1.9, 29.3], [-0.0, 1.9, 27.25], [-2.69, 1.9, 27.25], [-1.35, 0.0, 27.25], [-4.03, 0.0, 27.25], [-2.69, 0.0, 25.2], [-0.0, 0.0, 25.2], [-4.03, 1.9, 25.2], [-1.35, 1.9, 25.2], [-0.0, 1.9, 23.15], [-2.69, 1.9, 23.15], [-1.35, 0.0, 23.15], [-4.03, 0.0, 23.15], [-2.69, 0.0, 21.1], [-0.0, 0.0, 21.1], [-4.03, 1.9, 21.1], [-1.35, 1.9, 21.1], [-0.0, 1.9, 19.05], [-2.69, 1.9, 19.05], [-1.35, 0.0, 19.05], [-4.03, 0.0, 19.05]], "relaxed_positions_A": [[-2.68, 3.79, 6.54], [-1.34, 1.9, 7.74], [-5.36, 0.0, 9.1], [-1.34, 1.9, 10.47], [-2.68, 0.0, 11.76], [-1.34, 1.9, 13.12], [-2.68, 0.0, 14.45], [-1.34, 1.9, 15.81], [-2.7, 0.0, 17.08], [-5.36, 3.79, 6.54], [-4.02, 1.9, 7.74], [-2.68, 0.0, 9.1], [-4.02, 1.9, 10.47], [0.0, 0.0, 11.76], [-4.02, 1.9, 13.12], [-0.0, 0.0, 14.45], [-4.02, 1.9, 15.79], [0.01, 0.0, 17.08], [-2.69, 0.0, 29.19], [-0.0, 0.0, 29.19], [-4.03, 1.9, 29.19], [-1.34, 1.9, 29.19], [-0.0, 1.9, 27.14], [-2.69, 1.9, 27.14], [-1.34, 0.0, 27.14], [-4.03, 0.0, 27.14], [-2.69, 0.0, 25.08], [-0.0, 0.0, 25.08], [-4.03, 1.9, 25.08], [-1.34, 1.9, 25.08], [0.01, 1.9, 23.06], [-2.7, 1.9, 23.06], [-1.34, 0.0, 23.09], [-4.03, 0.0, 23.08], [-2.67, 0.0, 21.09], [-0.02, 0.0, 21.09], [-4.03, 1.9, 21.03], [-1.34, 1.9, 21.02], [0.01, 1.9, 19.03], [-2.7, 1.9, 19.03], [-1.34, 0.0, 19.11], [-4.03, 0.0, 19.11]], "largest_force_eV_per_A": 0.032}, "run_times": ["structure search with the learned potential PET-MAD and D3 (42 atoms): 80 s on 16 vCPUs (AMD EPYC).", "r²SCAN+rVV10 relaxation of a slab in our DFT code, 3 runs (18 to 42 atoms): 24 to 531 s each on 16 vCPUs (AMD EPYC, Intel Xeon).", "r²SCAN+rVV10 single point of a slab in our DFT code, 3 runs (18 to 42 atoms): 10 to 251 s each on 16 vCPUs (AMD EPYC, Intel Xeon)."]}